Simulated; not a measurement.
{"formula": "Si(CN2)2", "space_group": "Pn-3m", "property": "surface energy and band edges", "of": {"face": "(1 1 0)", "terminations": ["N, with C at 0.98 Å beneath it as cut", "SiCN2, with N at 1.37 Å beneath it as cut"]}, "method": {"name": "r²SCAN on a slab", "program": "dft"}, "notes": ["The cut breaks 3.2 Si–N (1.68 Å) bonds per nm², for the two new faces together.", "The slab's two sides differ, so its energy and stress are their means, and any pair of numbers is in the order of the terminations.", "The slab is bare and stoichiometric. A learned potential (PET-OMat) chose its cut.", "The remaining notes are on the crystal's structure and ground state.", "The gap in r²SCAN is typically 20 to 30% too narrow, by our tests."], "caution": "Some of these results are doubtful; see the notes after them.", "structure": {"origin_choice": 2, "cell": {"a": 6.641}, "sites": [["Si", "2a", 0.25, 0.25, 0.25], ["C", "4b", 0, 0, 0], ["N", "8e", 0.1043, 0.1043, 0.1043]], "relaxed_in": "r²SCAN", "starting_structure": "a calculated one from the Materials Project", "slab": {"atoms": 70, "thickness_A": 23.5, "surface_cell": {"a": 6.64, "b": 9.39, "gamma": 90.0}}}, "values": {"mean_surface_energy_J_per_m2": null, "ionisation_energy_eV": null, "electron_affinity_eV": null}, "ground_state": {"method": "r²SCAN", "program": "dft", "energy_above_hull_meV_per_atom": 222, "magnetic_order": "none"}, "notes_on_the_results": {"notes": ["As cut, the slab has an electric field inside, from a polar cut or from charge that passes between its sides, and it wasn't relaxed. Another termination of this face needn't have one. Such a field tilts a slab's levels, and makes its energy depend on its thickness. So its figures are unreliable, and none is given as a value."], "on_the_method": {"known_error": "None applies, since it gives no value."}}, "run_times": {"this_property": ["The learned potential PET-OMat, first guess at the structure, which DFT may not use (14 atoms): 10 s on 4 vCPUs (Intel Xeon).", "The learned potential PET-OMat, screening and relaxations of candidate slabs, 4 runs (at most 128 atoms): from 7.0 min (1 face) to 17 min (7 faces) on 16 vCPUs, summing to 41 min.", "r²SCAN relaxation in a fixed cell, 4 runs (cell with vacuum): from 2.9 min (42 atoms, 4 k-points, 18 steps) to 26 min (84 atoms, 16 k-points, 18 steps) on 16 vCPUs (AMD EPYC), summing to 41 min.", "r²SCAN single point, 8 runs: from 4 s (14 atoms, 4×4×4 k-mesh) to 51 s (14 atoms, 792 k-points) on 4 vCPUs (AMD EPYC), summing to 2.8 min.", "r²SCAN single point, 10 runs: from 16 s (28 atoms, 360 k-points) to 14 min (84 atoms, 36 k-points, cell with vacuum) on 16 vCPUs (AMD EPYC), summing to 34 min.", "r²SCAN single point with band energies (84 atoms, 36 k-points, bands at 8 k-points, cell with vacuum): 5.8 min on 16 vCPUs (AMD EPYC).", "r²SCAN single point with band energies, 2 runs (14 atoms, bands at 1 k-point): 4 s (3×3×3 k-mesh) and 4 s (32 k-points) on 4 vCPUs (AMD EPYC).", "HSE06 single point with band energies (14 atoms, 3×3×3 k-mesh, bands at 4 k-points): 28 s on 16 vCPUs (AMD EPYC).", "HSE06 single point (56 atoms, 9 k-points, cell with vacuum): 35 min on 16 vCPUs (AMD EPYC).", "Together these used 42 vCPU-hours.", "These runs were for 5 cuts of its faces together."]}}